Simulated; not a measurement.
{"formula": "Cr2IrTe6", "space_group": "C2/m", "property": "plasma frequency and Fermi velocity", "method": {"name": "r²SCAN+rVV10", "program": "The DFT code and BoltzTraP2 26.3.1", "known_error": "In our tests on 28 metals, its plasma frequencies missed the measured ones by 13% in the median and were mostly too high, most of all in the magnets Fe and FeSn, at 1.7 and 2.6 times the measured."}, "notes": ["BoltzTraP2 interpolated the bands from 2770 irreducible k-points. The sums over the Fermi surface are at 300 K, without spin–orbit coupling. The plasma frequency is Drude's, unscreened. All electrons are taken to have one mean free path λ, which isn't calculated. Correlations that make electrons heavier are left out.", "These are the figures of the magnetic order that is given, and can change much with that order.", "The remaining notes are on the crystal's structure and ground state.", "r²SCAN+rVV10 can give a metal moments that are too large, or that the real one lacks, and can choose the wrong order."], "values": {"plasma_frequency_eV": 2.7, "rms_fermi_velocity_1e5_m_per_s": 3.71, "resistivity_times_mean_free_path_1e-16_ohm_m2": 27.0, "lowest_plasma_frequency_eV": 1.61, "highest_plasma_frequency_eV": 3.6, "resistivity_times_mean_free_path_along_best_axis_1e-16_ohm_m2": 15.2, "resistivity_times_mean_free_path_along_worst_axis_1e-16_ohm_m2": 71.0}, "structure": {"cell": {"a": 13.497, "b": 3.91, "c": 8.896, "beta": 101.44}, "sites": [["Cr", "4i", 0.3294, 0, 0.6616], ["Ir", "2a", 0, 0, 0], ["Te", "4i", 0.0291, 0, 0.3054], ["Te", "4i", 0.3099, 0, 0.3532], ["Te", "4i", 0.3641, 0, 0.9728]], "relaxed_in": "r²SCAN+rVV10", "starting_structure": "a calculated one from the Alexandria database"}, "ground_state": {"method": "r²SCAN+rVV10", "program": "dft", "energy_above_hull_meV_per_atom": 56, "magnetic_order": "antiferromagnetic"}, "notes_on_the_results": {"notes": ["The plasma frequency is 3.60 eV along b, 2.51 at 26° from the normal to the ab plane and 1.61 at 4° from [10−1], with a root mean square of 2.70. On their own k-mesh, these sums have 0.52 states per eV and atom at the Fermi level.", "The resistivity times λ is 15.2 × 10⁻¹⁶ Ω m² along b, 32.1 at 26° from the normal to the ab plane and 71.0 at 4° from [10−1], with a harmonic mean of 27.0."]}, "run_times": {"this_property": ["r²SCAN+rVV10 single point with band energies, 17 runs (18 atoms, 240 k-points, spin-polarised): from 70 s (bands at 137 k-points) to 5.2 min (bands at 320 k-points) on 16 vCPUs, summing to 42 min.", "BoltzTraP2, band interpolation and Boltzmann transport, 5 runs (18 atoms): from 4 s (22 bands, 60 irreducible k-points) to 40 s (22 bands, 2,770 irreducible k-points) on 4 vCPUs (AMD EPYC), summing to 61 s.", "Together these used 11 vCPU-hours."]}}